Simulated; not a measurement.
{"formula": "RbNa2YI6", "space_group": "C2", "property": "orbital make-up of the electronic states", "method": {"name": "r²SCAN+rVV10, with Löwdin's projections of the states", "program": "our DFT code", "known_error": "In our tests on 61 crystals, our DFT code and VASP agreed within 0.05 eV on a centre and 1 point on a share nine times in ten, but another choice of orbitals often changes a share by 10 to 60% of itself, and typically moves a centre by 0.1 eV, or by 0.3 for an early metal's d and 0.7 for a metal's p."}, "notes": ["Our DFT code projects the states on free atoms' orbitals, made orthogonal by Löwdin's method, and our own script averages over energy, so counts and shares are approximate.", "A shell's centre is the mean energy of the middle 80% of its filled states, over all its element's atoms, and its marks are the means around their 10% and 90% points. Its count includes its share of the bonds, so a formally empty shell has one too.", "Energies are from the valence-band top, and states are counted down to −17 eV. A shell may have gaps between its marks, so its centre is a mean and needn't be a level. Weight in a distant band can pull a mark far out, and the centre too.", "The shares of the highest filled and the lowest empty state are means over any states that are degenerate with them. Those within 0.3 eV can differ, since a flatter band nearby can outweigh that state.", "The rest of the states lies in shells that aren't named, such as most elements' outer s, or in no orbital, as between the atoms. Most metals' empty p shells aren't projected on, so their neighbours' counts and shares take in part of that weight.", "The d shell of Y is wide enough to take in part of the neighbours' states, so its weight in the filled states can be too high.", "These states are calculated without spin–orbit coupling, which would split I 5p and Rb 4p.", "The remaining notes are on the crystal's structure and ground state.", "The gap of a halide in r²SCAN+rVV10 is typically 25 to 35% too narrow, by our tests.", "With spin–orbit coupling a gap in r²SCAN+rVV10 is usually too narrow, so it needn't be nearer the real one than the gap without."], "structure": {"cell": {"a": 8.084, "b": 14.149, "c": 7.622, "beta": 110.82}, "sites": [["Rb", "2a", 0, 0, 0], ["Na", "2a", 0, 0.3366, 0], ["Na", "2b", 0, 0.8466, 0.5], ["Y", "2a", 0, 0.6651, 0], ["I", "4c", 0.2104, 0.5065, 0.2604], ["I", "4c", 0.2251, 0.6836, 0.7571], ["I", "4c", 0.2512, 0.8082, 0.2583]], "relaxed_in": "r²SCAN+rVV10", "starting_structure": "a calculated one, made by putting other elements into a structure from the Materials Project or the Crystallography Open Database and relaxing it with the learned potential PET-OMat"}, "values": {"filled_shells": {"Rb 4p": {"electrons_per_atom": 6.0, "centre_eV": -9.66, "lower_mark_eV": -9.8, "upper_mark_eV": -9.6}, "Y 4d": {"electrons_per_atom": 1.7, "centre_eV": null, "lower_mark_eV": null, "upper_mark_eV": -1.0}, "I 5p": {"electrons_per_atom": 5.5, "centre_eV": -1.16, "lower_mark_eV": -2.2, "upper_mark_eV": -0.3}}, "shares_within_0.3_eV_of_the_valence_band_top_percent": {"I 5p": 98, "Y 4d": 1, "the rest": 1}, "shares_within_0.3_eV_of_the_conduction_band_bottom_percent": {"Y 4d": 81, "I 5p": 9, "the rest": 10}, "shares_of_the_highest_filled_state_percent": {"I 5p": 99, "the rest": 1}, "shares_of_the_lowest_empty_state_percent": {"Y 4d": 79, "I 5p": 7, "the rest": 14}}, "ground_state": {"method": "r²SCAN+rVV10", "program": "our DFT code", "energy_above_hull_meV_per_atom": 43, "magnetic_order": "none"}, "notes_on_the_results": {"notes": ["Part of Y 4d lies far down, among the s bands, which pull its lower mark down to −9.6 eV, and can pull its centre too, which comes out at −2.24 eV, so neither is given as a value.", "The highest energy at which Rb 4p holds most of the states is −9.59 eV, and the next band begins 6.85 eV above that."]}, "run_times": {"this_property": ["Our DFT code, r²SCAN+rVV10 single point with density of states (10 atoms, 4×4×4 k-mesh, 648-point k-mesh for the density of states): 2.3 min on 16 vCPUs (Intel Xeon)."]}}